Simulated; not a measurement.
{"formula": "LiSr2Pt4Ge3", "space_group": "P-4m2", "property": "relaxed structure and formation energy", "method": {"name": "r²SCAN", "program": "our DFT code", "known_error": "On alloys and other crystals with few anions or none in our tests, it missed measured formation enthalpies by 0.05 eV per atom and volumes by 1.5% on average. Its competing phases and elements may have used any of our builds. Put on one zero, their energies agreed within 0.13 meV per atom in nine of ten, but about one magnetic run in fifty ended in another state."}, "notes": ["A learned potential took the relaxation's first steps, and DFT finished it. No distortion of lower symmetry was looked for, except any that an order of spins or orbitals brings, so the crystal may be unstable against one.", "The values with spin–orbit coupling rest on a further run, with no atom moved. All the others leave it out. In our tests on six compounds, our DFT code and VASP differed by 0.01 eV per atom on average in the coupling's effect on the formation energy.", "The hull is built from a list of measured and predicted phases of these elements, in the same method. Most of those were relaxed by a learned potential and then loosely by DFT, which in a few left the potential's cell as it was.", "In our tests the cohesive energies of 22 transition metals missed by 0.4 eV per atom on average, and a compound carries its elements' errors in proportion.", "The states at the Fermi level are averaged over about 0.1 eV.", "A label such as Pt1 counts that element's sites, in the structure's order.", "The formation energy is relative to bcc Li, fcc Sr (ferromagnetic in r²SCAN, unlike the real metal; the moments lower that metal by about 8 meV per Sr atom), fcc Pt and diamond Ge.", "Our list of phases has no other structure of this formula, so none was compared."], "structure": {"cell": {"a": 4.322, "c": 10.372}, "sites": [["Li", "1a", 0, 0, 0], ["Sr", "2g", 0, 0.5, 0.2459], ["Pt", "1c", 0.5, 0.5, 0.5], ["Pt", "1d", 0, 0, 0.5], ["Pt", "2g", 0, 0.5, 0.8687], ["Ge", "1b", 0.5, 0.5, 0], ["Ge", "2g", 0, 0.5, 0.6275]], "relaxed_in": "r²SCAN", "before_relaxation": {"source": "a calculated one from the Alexandria database", "space_group": "P-4m2", "cell": {"a": 4.364, "c": 10.439}, "sites": [["Li", "1a", 0, 0, 0], ["Sr", "2g", 0, 0.5, 0.2455], ["Pt", "1c", 0.5, 0.5, 0.5], ["Pt", "1d", 0, 0, 0.5], ["Pt", "2g", 0, 0.5, 0.8694], ["Ge", "1b", 0.5, 0.5, 0], ["Ge", "2g", 0, 0.5, 0.6284]]}}, "values": {"formation_energy_eV_per_atom": -0.867, "energy_above_hull_meV_per_atom": 0, "cohesive_energy_eV_per_atom": 4.82, "band_gap_eV": 0.0, "states_at_fermi_level_per_eV_per_atom": 0.47, "unenhanced_sommerfeld_coefficient_mJ_per_K2_per_mol_of_atoms": 1.11, "density_g_per_cm3": 10.12, "volume_Å3_per_atom": 19.37, "magnetic_order": "none", "formation_energy_with_spin_orbit_eV_per_atom": -0.84, "band_gap_with_spin_orbit_eV": 0.0, "states_at_fermi_level_with_spin_orbit_per_eV_per_atom": 0.5, "dimensions_of_bonding": 3, "is_polar": false, "nearest_neighbours_Å": {"Pt–Ge": 2.5, "Li–Pt": 2.55, "Sr–Pt": 3.28}, "neighbours": {"Li": "4 Pt at 2.55 Å, 4 Ge at 3.06 Å and 4 Sr at 3.34 Å [distorted cuboctahedron]", "Sr": "8 Pt (4 at 3.28 and 4 at 3.41 Å), 6 Ge (4 at 3.33 and 2 at 3.34 Å) and 2 Li at 3.34 Å [1 more Ge at 3.96 Å]", "Pt1 and Pt2": "4 Ge at 2.53 Å, 4 Pt at 3.06 Å and 4 Sr at 3.41 Å", "Pt3": "3 Ge (1 at 2.50 and 2 at 2.55 Å), 2 Li at 2.55 Å and 4 Sr at 3.28 Å", "Ge1": "4 Pt at 2.55 Å, 4 Li at 3.06 Å and 4 Sr at 3.34 Å [distorted cuboctahedron]", "Ge2": "5 Pt (1 at 2.50 and 4 at 2.53 Å) and 4 Sr at 3.33 Å [1 more Sr at 3.96 Å]"}, "lowest_mixture_of_other_formulas": [{"formula": "SrPtGe", "space_group": "P2_13", "share_of_atoms": 0.489, "formation_energy_eV_per_atom": -0.996, "structure_is_from": "the Materials Project"}, {"formula": "Li4Pt7Ge6", "space_group": "Im-3m", "share_of_atoms": 0.378, "formation_energy_eV_per_atom": -0.671, "structure_is_from": "Alexandria"}, {"formula": "SrPt2", "space_group": "Fd-3m", "share_of_atoms": 0.111, "formation_energy_eV_per_atom": -0.946, "structure_is_from": "the Materials Project"}, {"formula": "Li3Pt2Ge", "space_group": "I4_1/amd", "share_of_atoms": 0.022, "formation_energy_eV_per_atom": -0.691, "structure_is_from": "Alexandria"}], "energy_above_that_mixture_meV_per_atom": -6}, "notes_on_the_results": {"notes": ["The relaxed crystal is itself among the listed phases, one from Alexandria.", "No lower state came from starting with parallel or opposed spins."]}, "run_times": {"relaxation_and_ground_state": ["The learned potential PET-MAD, first guess at the structure, which DFT may not use (10 atoms): 12 s on 4 vCPUs (AMD EPYC).", "Our DFT code, r²SCAN single point, 9 runs (10 atoms): from 16 s (192 k-points, light settings) to 36 s (432 k-points) on 4 vCPUs (Intel Xeon), summing to 3.8 min.", "Our DFT code, r²SCAN single point, 3 runs (20 atoms, spin-polarised, light settings): from 20 s (96 k-points) to 55 s (128 k-points) on 16 vCPUs (Intel Xeon), summing to 2.2 min.", "Our DFT code, r²SCAN relaxation (10 atoms, 196 k-points, 6 steps): 52 s on 4 vCPUs (Intel Xeon).", "Our DFT code, r²SCAN single point with band energies (10 atoms, 256 k-points, bands at 115 k-points): 33 s on 16 vCPUs (Intel Xeon).", "Our DFT code, r²SCAN single point with density of states (10 atoms, 147 k-points, 1,176-point k-mesh for the density of states): 7 s on 16 vCPUs (AMD EPYC).", "Our DFT code, r²SCAN+SOC single point with density of states (10 atoms, 147 k-points, 1,176-point k-mesh for the density of states): 57 s on 16 vCPUs (Intel Xeon).", "Together these used 80 vCPU-minutes."]}}